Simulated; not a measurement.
{"formula": "Na2LiAlF6", "space_group": "P2_1/c", "property": "Seebeck coefficient against doping and temperature", "of": {"carriers": "holes"}, "method": {"name": "Boltzmann equation at a constant relaxation time, on HSE06's bands with spin–orbit coupling, as our own script fitted them to its levels and r²SCAN's", "program": "The DFT code and BoltzTraP2 26.3.1", "known_error": "In our only tests with gaps over 1 eV in r²SCAN, on three oxides and TiCoSb, whose gaps reach 2.2 eV, it fell short of all 14 measured coefficients, typically by a third."}, "notes": ["BoltzTraP2 interpolated the bands from 148 k-points that symmetry leaves distinct, and misses further points near the edges by about 2 meV.", "Each mass is that of one parabolic band with as many holes and the same conductivity or Seebeck coefficient.", "The values without an axis are for grains of all orientations side by side. In so low a symmetry the axes are the conductivity's principal ones, which are found anew at each doping and temperature.", "While one sign of carrier conducts, the coefficient depends on how the relaxation time changes with energy, and not on its length. The second set of values has scattering in proportion to the density of states, which in doped crystals missed measurements by more, nearly always falling short, and sometimes had the wrong sign.", "Doping only moves the Fermi level in the static crystal's bands, which is crude at 10²¹ per cm³. Phonon drag and polarons are left out, and whether the crystal can be so doped or so heated isn't calculated.", "The remaining notes are on the crystal's structure and ground state.", "The gap of a halide in r²SCAN is typically 25 to 35% too narrow, by our tests."], "caution": "Some of these results are doubtful; see the notes after them.", "structure": {"cell": {"a": 5.222, "b": 5.338, "c": 9.063, "beta": 125.05}, "sites": [["Na", "4e", 0.239, 0.0468, 0.7497], ["Li", "2a", 0, 0, 0], ["Al", "2d", 0.5, 0, 0.5], ["F", "4e", 0.1816, 0.1935, 0.4605], ["F", "4e", 0.2674, 0.7225, 0.457], ["F", "4e", 0.3432, 0.0217, 0.2636]], "relaxed_in": "r²SCAN", "starting_structure": "a measured one from the Crystallography Open Database"}, "values": {"net_doping_per_cm3": [1e+18, 1e+19, 1e+20, 1e+21], "seebeck_coefficient_microvolt_per_K": {"300 K": [864, 665, 467, 268], "600 K": [911, 713, 515, 316], "900 K": [951, 753, 555, 357]}, "seebeck_coefficient_with_scattering_by_density_of_states_microvolt_per_K": {"300 K": [831, 633, 435, 242], "600 K": [903, 706, 507, 310], "900 K": [954, 757, 558, 361]}, "seebeck_coefficient_by_axis_microvolt_per_K": {"best conducting": {"300 K": [869, 671, 472, 273], "600 K": [911, 713, 515, 316], "900 K": [947, 749, 550, 352]}, "second": {"300 K": [852, 654, 455, 257], "600 K": [906, 708, 510, 311], "900 K": [948, 750, 552, 354]}, "third": {"300 K": [873, 675, 476, 276], "600 K": [919, 721, 523, 324], "900 K": [962, 764, 566, 368]}}, "conductivity_over_relaxation_time_1e18_per_ohm_m_s": {"300 K": [0.0018, 0.018, 0.18, 1.8], "600 K": [0.0012, 0.012, 0.12, 1.2], "900 K": [0.00095, 0.0095, 0.095, 0.93]}, "conductivity_over_relaxation_time_by_axis_1e18_per_ohm_m_s": {"best conducting": {"300 K": [0.0022, 0.022, 0.22, 2.1], "600 K": [0.0015, 0.015, 0.15, 1.4], "900 K": [0.0011, 0.011, 0.11, 1.1]}, "second": {"300 K": [0.0021, 0.021, 0.2, 2.0], "600 K": [0.0013, 0.013, 0.13, 1.2], "900 K": [0.00099, 0.0099, 0.099, 0.97]}, "third": {"300 K": [0.0012, 0.012, 0.12, 1.2], "600 K": [0.00087, 0.0087, 0.087, 0.85], "900 K": [0.00071, 0.0071, 0.071, 0.7]}}, "fermi_level_below_the_valence_band_top_eV": {"300 K": [-0.21, -0.15, -0.09, -0.02], "600 K": [-0.46, -0.34, -0.22, -0.1], "900 K": [-0.73, -0.55, -0.37, -0.19]}, "conductivity_mass_in_electron_masses": {"300 K": [16, 16, 16, 16], "600 K": [23, 23, 23, 24], "900 K": [30, 30, 30, 30]}, "seebeck_mass_in_electron_masses": {"300 K": [18, 18, 18, 17], "600 K": [13, 13, 13, 12], "900 K": [12, 12, 12, 11]}, "highest_power_factor_over_relaxation_time_1e10_W_per_m_K2_s": {"300 K": 13, "600 K": 12, "900 K": 12}, "doping_at_that_power_factor_per_cm3": {"300 K": 1e+21, "600 K": 1e+21, "900 K": 1e+21}, "seebeck_coefficient_at_that_power_factor_microvolt_per_K": {"300 K": 268, "600 K": 316, "900 K": 357}, "gap_of_these_bands_eV": 9.93}, "ground_state": {"method": "r²SCAN", "program": "dft", "energy_above_hull_meV_per_atom": 0, "magnetic_order": "none"}, "notes_on_the_results": {"notes": ["The holes are so heavy that they may hop rather than move in bands, which the calculation assumes.", "The bands are r²SCAN's, corrected by a fit to HSE06's own levels at 41 k-points. Near the edges the fit misses a point that is left out of it by about 2 meV, on average.", "The bands have a gap of 9.93 eV, against a gap of 8.55 eV in r²SCAN with spin–orbit coupling.", "Within 0.3 eV of their top, the valence bands have maxima at Γ (one valley), at the zone-boundary point k = (0.5, 0.5, −0.5) (one valley, 0.02 eV lower), at Γ (one valley, 0.02 eV lower), at Γ (one valley, 0.05 eV lower) and further off at other points. Here k is in the reciprocal axes of the conventional cell. Valleys with a barrier of under 15 meV between them count as one.", "The highest power factor is sought among the dopings of 10¹⁷ to 10²¹ per cm³ that give the coefficient the carriers' own sign, and leave the Fermi level within 0.5 eV of the gap. At 300, 600 and 900 K it is still rising at one of those limits.", "The remaining notes are on the crystal's structure and ground state.", "Learned potentials relaxed some other structures of this formula and put them higher, and DFT didn't calculate them, so one may still be lower."]}, "run_times": {"this_property": ["r²SCAN+SOC single point with band energies, 4 runs (20 atoms, 48 k-points): from 12 s (bands at 35 k-points) to 28 s (bands at 74 k-points) on 16 vCPUs, summing to 75 s.", "Gaussian-process model of a hybrid's correction to the bands, 3 runs: 2 s each on 4 vCPUs (AMD EPYC), summing to 6 s.", "HSE06+SOC single point with band energies, 2 runs (20 atoms, 24 k-points, light settings): 70 s (bands at 12 k-points) and 3.3 min (bands at 18 k-points) on 16 vCPUs.", "BoltzTraP2, band interpolation and Boltzmann transport (20 atoms, 22 bands, 148 irreducible k-points): 11 s on 4 vCPUs (AMD EPYC).", "BoltzTraP2, band interpolation and search for valleys (20 atoms, 22 bands, 148 irreducible k-points): 5 s on 4 vCPUs (AMD EPYC).", "Together these used 93 vCPU-minutes."]}}